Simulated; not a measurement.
{"formula": "Ca5Ag", "space_group": "C2/m", "property": "plasma frequency and Fermi velocity", "method": {"name": "r²SCAN", "program": "The DFT code and BoltzTraP2 26.3.1", "known_error": "In our tests on 28 metals, its plasma frequencies missed the measured ones by 13% in the median and were mostly too high, most of all in the magnets Fe and FeSn, at 1.7 and 2.6 times the measured."}, "notes": ["BoltzTraP2 interpolated the bands from 770 irreducible k-points. The sums over the Fermi surface are at 300 K, without spin–orbit coupling. The plasma frequency is Drude's, unscreened. All electrons are taken to have one mean free path λ, which isn't calculated. Correlations that make electrons heavier are left out.", "These are the figures of the magnetic order that is given, and can change much with that order."], "values": {"plasma_frequency_eV": 2.71, "rms_fermi_velocity_1e5_m_per_s": 3.63, "resistivity_times_mean_free_path_1e-16_ohm_m2": 29.0, "lowest_plasma_frequency_eV": 2.42, "highest_plasma_frequency_eV": 2.85, "resistivity_times_mean_free_path_along_best_axis_1e-16_ohm_m2": 24.9, "resistivity_times_mean_free_path_along_worst_axis_1e-16_ohm_m2": 34.1}, "structure": {"cell": {"a": 13.215, "b": 3.849, "c": 9.458, "beta": 112.09}, "sites": [["Ca", "2a", 0, 0, 0], ["Ca", "4i", 0.3272, 0, 0.2109], ["Ca", "4i", 0.3737, 0, 0.6278], ["Ag", "2c", 0, 0, 0.5]], "relaxed_in": "r²SCAN", "starting_structure": "a calculated one from the Alexandria database"}, "ground_state": {"method": "r²SCAN", "program": "dft", "energy_above_hull_meV_per_atom": null, "magnetic_order": "antiferromagnetic"}, "notes_on_the_results": {"notes": ["The plasma frequency is 2.85 eV along b, 2.82 at 18° from [10−1] and 2.42 at 2° from [101], with a root mean square of 2.71. On their own k-mesh, these sums have 0.79 states per eV and atom at the Fermi level.", "The resistivity times λ is 24.9 × 10⁻¹⁶ Ω m² along b, 29.5 at 18° from [10−1] and 34.1 at 2° from [101], with a harmonic mean of 29.0.", "The remaining notes are on the crystal's structure and ground state.", "The spin density's absolute value adds up to 1.71 μB per formula unit, and the moments within atomic spheres, without their signs, to 0.03. Before it's relaxed, this state lies 6.9 meV per atom below the one without spin. DFT often gives a metal weak moments that the real one lacks, so this one's may not be real.", "The energy above the hull has no value, since the competing phases weren't searched for spins that no one atom holds, which could lower them too. The crystal's state without spin lies at least 53 meV per atom above the hull, by our list of measured and predicted phases in the same method, and perhaps much more. Another structure of this formula, one built by analogy with a form of Ca₅Ni, in space group Pnma, lies 46 meV per atom below the crystal's state without spin."]}, "run_times": {"this_property": ["r²SCAN single point with band energies, 4 runs (6 atoms, 432 k-points, spin-polarised): from 14 min (bands at 111 k-points) to 17 min (bands at 262 k-points) on 4 vCPUs (Intel Xeon), summing to 61 min.", "r²SCAN single point with band energies (6 atoms, 432 k-points, bands at 770 k-points, spin-polarised): 14 min on 16 vCPUs (Intel Xeon).", "BoltzTraP2, band interpolation and Boltzmann transport, 3 runs (6 atoms, 12 bands): from 5 s (111 irreducible k-points) to 11 s (770 irreducible k-points) on 4 vCPUs (AMD EPYC), summing to 21 s.", "Together these used 7.8 vCPU-hours."]}}